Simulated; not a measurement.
{"property": "capture of carriers at a defect's level", "host": "Hf₀.₅Zr₀.₅O₂ in hafnia's polar orthorhombic form, with Hf and Zr in alternate (001) planes", "formula": "HfZrO4", "space_group": "Pc", "defect": "Sc on a site of Hf next to Y on a site of Zr", "symbol": "Sc_Hf–Y_Zr", "level": "(+1/0)", "method": "Every value is calculated by DFT, and not measured, in our plane-wave PAW DFT code. Each is under its method's name: the screened hybrid HSE06; DD-r²SCAN, which is r²SCAN with a share of 1/ε∞ = 0.205 of unscreened exact exchange; the middle-range hybrid HISS; or plain r²SCAN, whose gap is too narrow. The cell has 144 sites, on r²SCAN's lattice, with one mean-value k-point and smooth cutoffs centred on 510 eV (HSE06 and HISS) and 540 eV (DD-r²SCAN and r²SCAN). Each charge's start came from a search of many sites, shapes and spins in r²SCAN and HSE06, on an earlier build. HSE06 relaxed those starts. To find two states that a downhill path joins, one charge's structure is then given the other charge and relaxed. Each method relaxed both states at those spins, and followed each along the line through the minima, with closed shells kept unpolarised. Lower electronic states were searched for at both minima's structures, and not at the other points. The points take a looser SCF tolerance than the default, which moved a test's energy by under 0.2 meV. Where the carrier leaves its orbital on the defect, the difference of the two curves is extended as a straight line. Levels have Kumagai and Oba's correction (Phys. Rev. B 89, 195205), and count from that method's own band edges. The ions beyond the cell are added, as a second vibration that a point charge displaces, to the relaxation energies, Huang–Rhys factors, light, barriers and cross-sections. Cross-sections follow Alkauskas, Yan and Van de Walle (Phys. Rev. B 90, 075202), on each method's anharmonic curves. All take HSE06's electron–phonon coupling with the bands within 26 meV of the edge, uncorrected for the cell's charge, and a point charge's Sommerfeld factor at HSE06's harmonic mean mass. That analysis is by our own code. There is no spin–orbit coupling, dispersion term, vibrational entropy or narrowing of the gap by vibrations.", "lab_check": {"result": "This kind missed most of the marks that were set before it was compared with measurements. Only its levels passed. The figures are HSE06's, mostly for Si, Ge and GaN, and no gate oxide or silicon nitride was checked.", "levels": "Passed in HSE06 and DD-r²SCAN, and missed in the other two. 55 of 57 were found, and missed by 0.13 eV on average (10% of the gap), and by up to 0.67. DD-r²SCAN's missed by 0.13, HISS's by 0.18 and r²SCAN's by 0.28. Differences within a host missed by 0.14 eV, which is 90% of their mean size, though those over 0.2 eV had the right sign in 93% of pairs. The only three in oxides (Ga₂O₃ and ZnO) were all about 0.4 eV too shallow (34 to 71% of their depth). HSE06's gaps of GaN and AlN are 8% too narrow, and the other hybrids' 5 to 16% too wide. Oxides' gaps may be further off.", "relaxation_energies": "Missed. 20 were too large by 0.17 eV on average (53% of the measured mean), as an offset and not a factor, and the other hybrids' were larger still. In GaN about 0.07 eV of that comes from how the measured ones are defined. Changes within a host were good to 28%, and those over 0.1 eV had the right sign in 96% of pairs. Ten phonon energies were 37% too low, largely as they leave out the ions beyond the cell.", "light": "Missed. All 16 energies were too low, by 0.45 eV on average (17%; DD-r²SCAN's missed by 12% and HISS's by 11%) and by up to 1.3 in ZnO, though changes over 0.2 eV within a host all had the right sign. Ten widths in GaN were within 11% on average, but their order was unreliable.", "cross_sections": "Missed badly. 30 of 44 got a value. The 16 that release under three times their relaxation energy were off by a median factor of 10, and by up to 10⁵. The other 14 were off by a median factor of about 6,000, and by up to 10¹⁰ or more, nearly all too low, as were all 7 at attractive centres.", "barriers": "Missed. The cross-sections' own had a value for only 11, which missed by 0.02 eV on average, or as much as their size. Of the 16 classical barriers on the curves, 8 were under 0.1 eV, and the rest were 0.12 to 2.3 eV. So a high barrier or a small cross-section here doesn't show that the real capture is slow."}, "known_error": "A random sample, of 69 levels of 25 defects, was repeated in HSE06 in a cell about twice as large, at one k-point. In gaps over 2 eV the levels moved by 0.3% of the gap on average, the relaxation energies by 1.5% of their mean and the barriers by 5% of theirs. In narrower gaps those were 1.3%, 7% and 27%, the last mostly in a few cases. Cross-sections typically moved under twofold, but at worst by over 10⁵ (in Ge). By the later, fuller set of those repeats, about one in nine distances between the minima, and one in seven Huang–Rhys factors, moved by 10% or more. Searching 26 crossings in all coordinates changed their barriers by about 20% of their mean, and lowered 5 by over 0.1 eV. In a small cell, VASP's HSE06 repeated 172 sums of the two relaxation energies to 0.3% of their mean in the wider gaps, and to 0.5% in the narrower. In one more it ended in another electronic state, and was 55% higher. A barrier that rests on an extended curve is rough. Searching 61 defects again, with three times the random moves, found a lower state at 7 of their 183 stable charges (4%).", "definitions": "Q is the mass-weighted distance along the straight line from the higher charge's minimum (x = 0) to the lower's (x = 1). A charge's relaxation energy is its energy at the other's structure above its own minimum. Its phonon energy is from the cell's curvature along Q about that minimum, and its Huang–Rhys factor counts the phonons in its relaxation. A barrier on the curves is the least classical energy at which the two states meet, with the carrier at its band's edge. Tunnelling or a crossing off the line can make a real activation energy far lower, and a repulsive centre's field adds to it. Marcus's is (released − λ)²/4λ, for the mean relaxation energy λ, where the two are within twofold. A capture is inverted if it releases more than the final charge's relaxation energy. Light's energies are vertical ones, between the level and that band's edge. They're given where they lie in the gap and both charges keep the carrier on the defect, and don't show that it glows. A width is at half height, for a Gaussian. It takes one vibration along the line for all those in the cell, and so is narrower than they would give wherever soft and stiff ones both take part. A cross-section is for direct capture by many phonons alone, into one final structure, and is the coefficient over √(3kT/m), with the density-of-states mass. It leaves out capture through excited or hydrogen-like states, other vibrations, Auger capture and light, so a real one can be far larger. The carrier is taken to be in its band, though many oxides trap holes by themselves. A host's atom between the sites, with an empty site beside it, has sometimes just swung aside by about 1 Å, with its bonds whole. A small v is a vacancy.", "notes_with_values_in_HSE06_unless_they_name_another_method": ["In this host HSE06 traps a hole with no defect, about 0.35 eV from its band's edge. So a defect binds one only by as much as its level is deeper than that.", "Some of these results are doubtful; see the notes after them."], "band_gap_eV": {"HSE06": 5.62, "DD-r²SCAN": 6.33, "HISS": 6.49, "r²SCAN": 4.47}, "level_above_valence_band_eV": {"HSE06": 0.73, "DD-r²SCAN": 1.13, "HISS": 1.26, "r²SCAN": 0.09}, "distance_between_the_minima_u½Å": {"HSE06": 2.64, "DD-r²SCAN": 2.72, "HISS": 2.83, "r²SCAN": 2.12}, "longest_move_of_an_atom_Å": {"HSE06": 0.14, "DD-r²SCAN": 0.15, "HISS": 0.15, "r²SCAN": 0.12}, "part_of_each_relaxation_energy_from_ions_beyond_the_cell_eV": 0.29, "states": [{"charge": 1, "net_spin_μB": 1, "structure_in_HSE06": "One Sc lies on a 7-fold site of Hf, with 7 O at 2.07 to 2.18 Å. One Y lies on a 7-fold site of Zr, with 7 O at 2.19 to 2.37 Å. Those two atoms are 3.96 Å apart. Of the host's other atoms, these have drawn together: O–O from 2.73 to 1.44 Å. Of the host's other atoms, these have drawn apart: Zr–O from 2.16 to 3.30 Å.", "relaxation_is_a_rough_one_from_an_extended_curve_in": "HSE06 and r²SCAN", "relaxation_energy_eV": {"HSE06": 1.09, "DD-r²SCAN": 1.16, "HISS": 1.38, "r²SCAN": 0.71}, "phonon_energy_meV": {"HSE06": 33, "DD-r²SCAN": 33, "HISS": 34, "r²SCAN": 29}, "Huang_Rhys_factor": {"HSE06": 28.0, "DD-r²SCAN": 30.0, "HISS": 36.0, "r²SCAN": 18.0}}, {"charge": 0, "net_spin_μB": 0, "structure_in_HSE06": "One Sc lies on a 7-fold site of Hf, with 7 O at 2.08 to 2.25 Å. One Y lies on a 7-fold site of Zr, with 7 O at 2.19 to 2.37 Å. Those two atoms are 3.95 Å apart. Of the host's other atoms, these have drawn together: O–O from 2.73 to 1.45 Å. Of the host's other atoms, these have drawn apart: Zr–O from 2.16 to 3.22 Å.", "relaxation_energy_eV": {"HSE06": 1.32, "DD-r²SCAN": 1.39, "HISS": 1.49, "r²SCAN": 1.01}, "phonon_energy_meV": {"HSE06": 37, "DD-r²SCAN": 37, "HISS": 37, "r²SCAN": 38}, "Huang_Rhys_factor": {"HSE06": 32.0, "DD-r²SCAN": 33.0, "HISS": 36.0, "r²SCAN": 23.0}}], "electron_capture": {"reaction": "Sc_Hf–Y_Zr(+1) + e⁻ → Sc_Hf–Y_Zr(0)", "centre": "attractive", "energy_released_eV": {"HSE06": 4.89, "DD-r²SCAN": 5.2, "HISS": 5.24, "r²SCAN": 4.38}, "barrier_on_the_curves_eV": {"HSE06": "over 2.5", "DD-r²SCAN": "over 2.5", "HISS": "over 2.5"}, "Marcus's_barrier_eV": {"HSE06": "over 2.5", "DD-r²SCAN": "over 2.5", "HISS": "over 2.5", "r²SCAN": "over 2.5"}, "emitted_light_eV": {"HSE06": 3.57, "DD-r²SCAN": 3.81, "HISS": 3.75, "r²SCAN": 3.37}, "its_width_at_0_K_eV": {"HSE06": 0.58, "DD-r²SCAN": 0.58, "HISS": 0.6, "r²SCAN": 0.55}, "doubts_on_the_cross_section": "In HSE06 the capture releases over three times its relaxation energy, where one vibration gives far too little, and other routes usually take over. An attractive centre often captures much faster through its hydrogen-like states.", "direct_multiphonon_cross_section_at_300_K_cm²": {"HSE06": "under 1e-24", "DD-r²SCAN": "under 1e-24", "HISS": "under 1e-24", "r²SCAN": "under 1e-24"}, "in_HSE06": {"coupling_eV_per_u½Å": 0.013, "coupling_taken_at": "Sc_Hf–Y_Zr(+1)", "Sommerfeld_factor_at_300_K": 9.2}}, "hole_capture": {"reaction": "Sc_Hf–Y_Zr(0) + h⁺ → Sc_Hf–Y_Zr(+1)", "centre": "neutral", "energy_released_eV": {"HSE06": 0.73, "DD-r²SCAN": 1.13, "HISS": 1.26, "r²SCAN": 0.09}, "barrier_rests_on_an_extended_curve_in": "HSE06, DD-r²SCAN and r²SCAN", "barrier_on_the_curves_eV": {"HSE06": 0.04, "DD-r²SCAN": 0.0, "HISS": 0.0}, "Marcus's_barrier_eV": {"HSE06": 0.05, "DD-r²SCAN": 0.0, "HISS": 0.01, "r²SCAN": 0.17}, "absorbed_light_that_frees_the_carrier_eV": {"HSE06": 2.05, "DD-r²SCAN": 2.52, "HISS": 2.75, "r²SCAN": 1.1}, "doubts_on_the_cross_section": "A value over 1.7e-14 cm² passes what s-wave scattering allows at 300 K, so it only shows that the capture is very fast.", "direct_multiphonon_cross_section_at_300_K_cm²": {"HSE06": 1.6e-14, "DD-r²SCAN": 5.5e-14, "HISS": 5.5e-14, "r²SCAN": 1.4e-16}, "its_range_among_the_hybrids_in_decades": 0.5, "in_HSE06": {"coupling_eV_per_u½Å": 0.051, "coupling_taken_at": "Sc_Hf–Y_Zr(+1)", "Sommerfeld_factor_at_300_K": 1.0, "coefficient_at_300_K_cm³_per_s": 1.2e-07, "cross_section_cm²": {"150 K": 1.9e-14, "450 K": 1.5e-14}, "its_activation_energy_near_300_K_eV": -0.01}}, "agreement_between_methods": {"the_level_lies": {"in the gap's lower half": "HSE06, DD-r²SCAN, HISS and r²SCAN"}, "the_lower_barrier_on_the_curves_is": {"the hole's": "HSE06, DD-r²SCAN, HISS and r²SCAN"}, "the_electron's_capture_is": {"inverted": "HSE06, DD-r²SCAN, HISS and r²SCAN"}, "the_hole's_capture_is": {"not inverted": "HSE06, DD-r²SCAN, HISS and r²SCAN"}, "range_of_λ_among_the_hybrids_as_percent_of_its_mean": 18}, "atoms_in_HSE06": {"orbital_that_takes_the_carrier": "By Löwdin's projections at x = 0.5 and one k-point, which can make like atoms differ, it has 62% on O5 (mostly p), 8% on O13 (mostly p) and 6% on O6 (mostly p), and 3% on the half of the atoms that is furthest from the defect.", "bonds_and_near_distances_that_change_most_Å_from_+1_to_0": ["O5–Hf2 2.251 → 2.090", "Zr1–O5 2.196 → 2.045", "Zr1–O16 2.184 → 2.295", "O3–Sc1 2.155 → 2.252", "O13–Hf1 2.218 → 2.137", "O5–Sc1 2.163 → 2.083"], "columns": "atom | place at x = 0, in Å from the defect's middle | move to x = 1, in Å | moments at x = 0 and 1, in μB | Bader charges likewise", "nearest_atoms": ["Sc1 | 1.46 -0.06 -1.34 | -0.05 0.13 -0.04 | 0.00 0.00 | 2.17 2.18", "Y1 | -1.46 0.06 1.34 | -0.01 -0.01 -0.01 | 0.00 0.00 | 2.28 2.27", "O1 | 2.58 -1.33 -2.53 | -0.03 0.04 0.00 | 0.00 0.00 | -1.39 -1.39", "O2 | 0.16 -1.01 -0.02 | -0.01 0.01 -0.03 | 0.00 0.00 | -1.37 -1.37", "O3 | 2.78 -1.04 0.05 | -0.01 0.02 -0.01 | 0.00 0.00 | -1.39 -1.39", "O4 | -0.12 -0.91 -2.55 | -0.02 -0.02 -0.01 | 0.02 0.00 | -1.37 -1.38", "O5 | 0.52 1.72 -2.13 | -0.02 0.07 0.01 | 0.76 0.00 | -0.85 -1.35", "O6 | 3.12 1.17 -1.99 | 0.05 0.01 -0.02 | 0.04 0.00 | -1.36 -1.37", "O7 | 1.15 1.40 0.25 | 0.01 -0.07 0.12 | 0.03 0.00 | -0.70 -0.71", "O8 | 0.00 -0.92 2.64 | 0.00 0.01 -0.01 | 0.00 0.00 | -1.40 -1.40", "O9 | -2.60 -1.32 -0.02 | -0.01 -0.01 0.00 | 0.00 0.00 | -1.40 -1.40", "O10 | -3.18 1.23 0.47 | -0.03 -0.02 0.02 | 0.00 0.00 | -1.38 -1.38", "O11 | -0.25 1.72 0.37 | 0.01 0.00 0.04 | 0.00 0.00 | -0.77 -0.78", "O12 | -2.75 -1.29 2.63 | 0.00 0.01 0.00 | 0.00 0.00 | -1.39 -1.40", "Hf1 | -3.76 0.13 -1.23 | -0.01 0.00 -0.01 | 0.00 0.00 | 2.79 2.78", "O13 | -1.96 1.18 -2.00 | -0.09 -0.02 0.02 | 0.07 0.00 | -1.34 -1.38", "Zr1 | 1.21 2.86 -3.88 | -0.04 -0.07 0.10 | 0.00 0.00 | 2.73 2.73", "Hf2 | -1.19 2.92 -1.31 | 0.08 -0.06 -0.04 | 0.00 0.00 | 2.77 2.77", "O14 | -0.59 1.83 -4.49 | -0.03 -0.02 -0.07 | 0.04 0.00 | -1.34 -1.36", "O15 | 5.82 1.80 -1.96 | 0.02 0.01 0.00 | 0.00 0.00 | -1.38 -1.38", "O16 | 2.77 3.83 -5.05 | 0.01 0.00 0.01 | 0.00 0.00 | -1.39 -1.39"]}, "curves_in_HSE06": {"columns": "x | Q in u½Å | the cell's energy in eV above its own minimum, of Sc_Hf–Y_Zr(+1) | of Sc_Hf–Y_Zr(0). Brackets mark a point that the curve leaves out, as one charge's electrons are changing their state there or before it, and a dash one that wasn't obtained.", "points": ["-1.70 | -4.47 | 2.600 | 6.716", "-1.25 | -3.28 | 1.400 | 4.780", "-0.82 | -2.15 | 0.601 | 3.215", "-0.40 | -1.06 | 0.144 | 1.968", "0.00 | 0.00 | 0.000 | 1.033", "0.25 | 0.66 | 0.055 | 0.592", "0.50 | 1.32 | 0.215 | 0.269", "0.75 | 1.98 | 0.461 | 0.069", "1.00 | 2.64 | (0.735) | 0.000", "1.36 | 3.58 | (0.946) | 0.150", "1.71 | 4.51 | – | 0.614", "2.06 | 5.44 | – | 1.416", "2.42 | 6.37 | – | 2.620"]}, "host_crystal": {"primitive_cell_Å": ["0.0000 5.0511 0.0000", "-0.0077 0.0000 5.0781", "5.2654 0.0000 -0.0080"], "supercell_matrix": [[-2, 1, -1], [1, -2, -1], [-1, -2, 1]], "nearest_image_Å": 12.5, "means_over_directions_in_r²SCAN": {"optical_permittivity": 4.88, "static_permittivity": 23.6, "mean_longitudinal_optical_phonon_meV": 83}, "masses_of_one_band_and_valley_in_HSE06": {"electron": {"density_of_states": 1.8, "harmonic_mean": 1.8}, "hole": {"density_of_states": 2.5, "harmonic_mean": 1.7}}}, "notes_on_the_results": {"notes_with_values_in_HSE06_unless_they_name_another_method": ["This Sc_Hf–Y_Zr(0) lies 0.26 eV above the lowest that was found at that charge, and so is metastable. The level between the two charges' lowest states is at 0.47 eV from the valence band's edge.", "In DD-r²SCAN the carrier changes its orbital on the defect between the minima. The curves keep to one orbital, so barriers beyond that change are less sure.", "With no defect, this host traps two holes in HSE06 as an O–O bond, and this level is little deeper than that, if at all. "]}, "run_times": ["HSE06 relaxation and search for lower electronic states in our DFT code, 3 runs (144 atoms): 27 to 35 s each on one H100.", "HSE06 in our DFT code: both charges' relaxations, the points of both curves, and the searches for lower electronic states (144 atoms): 207 s on one H100.", "HSE06 relaxation of the perfect supercell, and band edges in the primitive cell, in our DFT code (144 atoms): 24 s on one H200.", "HSE06 electron–phonon couplings with the band edges in our DFT code (144 atoms): 151 s on one H100.", "DD-r²SCAN in our DFT code: both charges' relaxations, the points of both curves, and the searches for lower electronic states (144 atoms): 316 s on one H100.", "DD-r²SCAN relaxation of the perfect supercell, and band edges in the primitive cell, in our DFT code (144 atoms): 24 s on one H200.", "HISS in our DFT code: both charges' relaxations, the points of both curves, and the searches for lower electronic states (144 atoms): 283 s on one H100.", "HISS relaxation of the perfect supercell, and band edges in the primitive cell, in our DFT code (144 atoms): 34 s on one H200.", "r²SCAN in our DFT code: both charges' relaxations, the points of both curves, and the searches for lower electronic states (144 atoms): 845 s on 32 vCPUs (Intel Xeon 6975P-C).", "r²SCAN relaxation of the perfect supercell, and band edges in the primitive cell, in our DFT code (144 atoms): 17 s on 32 vCPUs (AMD EPYC)."]}